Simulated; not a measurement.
{"formula": "K2Cd(SeO3)2", "space_group": "R-3m", "property": "point defect", "of": {"defect": "In on Cd's site"}, "method": {"name": "DD-RSH-CAM supercell at one k-point, with the atoms held where r²SCAN left them after a search in PBEsol, and corrected for its size", "program": "VASP 6.6.1, with our DFT code for the band gap and the permittivities, and pydefect 0.10.1 for the correction", "known_error": "Seventeen donors' levels were 0.19 eV from measured ones on average, but the six deeper than 0.1 eV were 0.4 off and the worst 1.7."}, "notes": ["Charges from +1 to −1 were calculated, in a supercell of 66 atoms whose images lie 10.7 Å apart. There, at one mean-value k-point, away from Γ, VASP relaxed ten defect structures with PBEsol, and then, with r²SCAN, the best at each charge that the defect held. A relaxation stops, often at its first step in the second functional, once it is predicted to gain under 4 meV more in the first or 8 meV in the second, and that gain is counted. One that runs out of steps may have up to 50 meV left. The size correction (after Kumagai and Oba) uses a static permittivity of 5.0 to 10.4 by axis.", "Only the nearest neighbours are listed, so longer bonds may be left out.", "In our tests on nine oxides of Zn, Cd or main-group metals, DD-RSH-CAM's gap was always wider than the measured one, by 0.7 eV on average. So this gap may be too wide, and levels may lie nearer one edge or both than is given.", "The remaining notes are on the crystal's structure and ground state.", "The gap in r²SCAN is typically 20 to 30% too narrow, by our tests."], "caution": "Some of these results are doubtful; see the notes after them.", "structure": {"cell": {"a": 5.699, "c": 18.914}, "sites": [["K", "6c", 0, 0, 0.196], ["Cd", "3a", 0, 0, 0], ["Se", "6c", 0, 0, 0.3762], ["O", "18h", 0.1561, 0.8439, 0.5861]], "relaxed_in": "r²SCAN", "starting_structure": "a measured one from the Crystallography Open Database"}, "values": {"host_band_gap_eV": 7.55, "stable_charges": null, "transition_levels": [{"charges": "+1/-1", "above_valence_band_eV": null, "below_conduction_band_eV": null}]}, "ground_state": {"method": "r²SCAN", "program": "our DFT code", "energy_above_hull_meV_per_atom": 0, "magnetic_order": "none"}, "notes_on_the_results": {"notes": ["VASP then ran DD-RSH-CAM on three of the defect's structures and on the perfect cell, with the atoms held. Those are the states that were stable in r²SCAN or might become so, and the hybrid hasn't tested any other charge. The valence-band top is the perfect cell's highest level, moved by r²SCAN's step from its k-point to the true top, and the gap of 7.6 eV is DD-RSH-CAM's by our DFT code. DD-RSH-CAM's share of exact exchange falls from 100% at short range to 33% at long range, which is the inverse of the crystal's electronic permittivity, and is half way between at 0.3 Å.", "The study in r²SCAN has these doubts. At a charge of −1, but for the move of the conduction-band bottom to HSE06's, electrons are bound hardly more deeply than in the perfect crystal, if at all, and may lie on the host. So that charge isn't counted. Whether a charge more negative than +1 is stable isn't known, since that turns on an energy that this method can't give. The hybrid ran only on its structures, so a level beside a charge of −1 isn't settled here either.", "As the Fermi level rises through the gap, the defect's charge seems to go from +1 to −1. (+1/−1) isn't settled, and came out 5.30 eV above the valence-band top and 2.25 eV below the conduction-band bottom. It takes more than one electron at once (negative U), and there the charge 0 lies 0.59 eV higher.", "Counting from the valence-band top, the study from r²SCAN's energies, in HSE06's gap of 5.5 eV, has (+1/−1) at 4.01 eV. That puts (+1/−1) 1.46 eV below HSE06's conduction-band bottom. Not all of that study's levels are settled.", "At a charge of +1, it has 6 O at 2.18 Å, where Cd had 6 O at 2.32 Å. At a charge of −1, it has 6 O at 2.48 to 2.84 Å, where Cd had 6 O at 2.32 Å.", "At a charge of −1, DD-RSH-CAM leaves a force of 0.7 eV/Å, net of any in the perfect cell, on an atom, so that state might gain up to some tenths of an eV by relaxing."]}, "run_times": {"this_property": ["Our DFT code, r²SCAN DFPT permittivity and Born charges with their ground state (11 atoms, 4×4×4 k-mesh, further k-points of its own for the field's response): 10 s on 16 vCPUs (Intel Xeon).", "Our DFT code, RPA@r²SCAN dielectric matrix at one q-point with its ground state (11 atoms, 4 k-points, 740 empty bands, 150 eV screening cutoff): 10 s on 16 vCPUs (Intel Xeon).", "Our DFT code, DD-RSH-CAM single point (11 atoms, 36 k-points): 19 s on 16 vCPUs (Intel Xeon).", "Our DFT code, DD-RSH-CAM's screened stand-in single point with band energies (11 atoms, 36 k-points, bands at 3 k-points): 37 s on 16 vCPUs (Intel Xeon).", "Our DFT code, r²SCAN single point (11 atoms, 4×4×4 k-mesh): 6 s on 4 vCPUs (Intel Xeon).", "Our DFT code, HSE06 single point with band energies (11 atoms, 36 k-points, bands at 3 k-points): 32 s on 16 vCPUs (Intel Xeon).", "Our DFT code, r²SCAN single point with band energies (11 atoms, 100 k-points, bands at 4 k-points): 9 s on 4 vCPUs (Intel Xeon).", "Our DFT code, r²SCAN DFPT Γ-point phonons, permittivity and Born charges with their ground state (11 atoms, 4×4×4 k-mesh, further k-points of its own for the field's response): 27 s on 16 vCPUs (Intel Xeon).", "pydefect, finite-size charge corrections, 11 runs: 2 to 3 s each on 4 vCPUs, summing to 25 s.", "Its runs, timed or not, include those on the perfect crystal, and the semilocal search for the defect's structures."]}}